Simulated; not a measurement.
{"material": "TiN on BAs(110)", "family": "semiconductors under one contact", "design": {"semiconductor": "BAs", "face": "(110)", "contact": "TiN"}, "name": "TiN on BAs(110)", "semiconductor": "BAs", "semiconductor_face": "(110)", "contact": "TiN", "contact_structure": "rock salt", "contact_space_group": "Fm-3m", "spin": "none, so any magnetic order is left out", "terminating_element": null, "segregated_element": null, "method": "Periodic cells of alternating semiconductor and contact, each with two interfaces and its own orientation of the contact, which takes the strain. The learned potential PET-MAD chose each cell's endings and arrangement. Our DFT code then relaxed all but the semiconductor's middle in r²SCAN (PAW, 480 eV). A barrier joins r²SCAN's Fermi level to the bulk's HSE06 band edges through the electrostatic potential in that middle, with spin–orbit coupling in the valence edge. It and the interface energy are means of the cell's two interfaces. The interface energy is against the bulk semiconductor and the strained contact, whose strain energy is the learned potential's, at the chemical potentials given, which are in the middle of any range that is left free, and against the pure element for any added atoms. That with no reservoir has each cell at the potentials that favour it least, of those that the two crystals allow. A relaxation has settled once its forces are under 0.12 eV/Å and the next step promises under 0.03 eV, or once they are under 0.35 eV/Å and two steps have gained under 0.03 eV.", "check_against_measurements": {"summary": "The calculated electron barriers were compared with 84 published values, for cleanly laid metals and a few silicides on 16 semiconductors, and their difference between two semiconductors under one contact was 0.42 eV off (root mean square), or 0.38 eV without two partly finished cases. Diamond, SiC, GaN and ZnO were then set aside, as their barriers had been 0.6 to 1.2 eV off in separate checks of changing the contact, and on the other eleven it was 0.30 eV off, against 0.58 eV for predicting none, with barriers that were 0.16 eV too low on average, and nearly 0.4 eV on ZnS, ZnTe and CdTe. The difference between two contacts on one III–V crystal was worse than predicting none, and so was that between two nitrides or other such compounds on Si or Ge. On Ge, counting a later comparison, six of the seven contacts that were calculated under 0.35 eV measure 0.49 to 0.60. The ordered alloys, InAs, GaSb, AlSb, AlP, BP, BAs, BeTe, CdSe, the polar faces of CdS, compound contacts on any of these but Si and Ge, hole barriers, interface energies and the effect of changing the face are unchecked.", "properties": {"electron barrier": {"bar": "missed, with an error in a change of 0.42 eV, against a bar of 0.40 and 1.50 for predicting no change, once two partly finished cases are counted", "least_change_taken_as_resolved": "0.45 eV"}}, "failed": {"a barrier's change between two contacts on one III–V crystal": "an error in a change of 0.22 eV, against a bar of 0.40 and 0.17 for predicting no change", "a barrier's change between two nitrides or other such compounds on Si or Ge": "an error in a change of 0.36 eV, against a bar of 0.40 and 0.26 for predicting no change"}}, "notes": ["with one cell, the barrier is that of the arrangement found, and another search could give a different one", "arsenic's chemical potential is against its layers as r²SCAN relaxed them, which lie much further apart than in grey arsenic", "every interface is clean and at 0 K; the search lets the outer 3 to 4 Å of each crystal mix, which for a reactive metal can take up most or all of the contact, as that may be only 11 Å thick", "the search is short and can miss the lowest arrangement, and the barriers have no image lowering or band bending", "the k-mesh is shifted to leave out the zone's centre, so states at a band's very edge aren't sampled; a negative barrier means that the Fermi level lies in the band, and its size is rough", "VASP supplied the band edges' small steps from the k-mesh to the true extrema, and the spin–orbit shift"], "electron_barrier_eV": 1.36, "hole_barrier_eV": 0.4, "hse06_band_gap_eV": 1.76, "interface_energy_J_per_m2": 2.53, "interface_energy_with_no_reservoir_J_per_m2": 3.19, "values_are": "means over the cells", "cells_without_a_result": 0, "barrier_standard_error_eV": 0.18, "barrier_standard_error_is": "from the difference between a cell's two interfaces", "chemical_potentials_against_the_elements_eV": {"B": -0.1, "As": -0.1, "Ti": -1.95, "N": -1.95}, "cells": [{"contact_face": "(110)", "contact_strains_percent": [-2.1, -2.1], "area_angstrom2": 48.6, "formula": "As41B40N32Ti34", "electron_barrier_eV": 1.36, "hole_barrier_eV": 0.4, "interface_energy_J_per_m2": 2.53, "rough_electron_barriers_at_the_semiconductors_upper_and_lower_faces_from_the_field_in_its_middle_eV": [1.53, 1.18], "k_mesh": [4, 4, 1], "largest_force_eV_per_angstrom": 0.083, "relaxation_settled": true, "thickest_mixed_layer_angstrom": 0.0, "contact_atoms": 66, "contact_atoms_over_3.6_angstrom_from_the_semiconductors": 41, "structure_from_the_learned_potential": {"lattice_angstrom": [[3.384, 4.786, 0.0], [-6.769, 4.786, 0.0], [-0.162, -2.389, 36.359]], "species": ["Ti", "N", "N", "N", "N", "Ti", "Ti", "Ti", "Ti", "Ti", "Ti", "N", "N", "Ti", "N", "N", "Ti", "N", "N", "Ti", "Ti", "As", "B", "B", "As", "B", "As", "B", "B", "As", "As", "As", "B", "As", "As", "B", "B", "B", "As", "B", "As", "B", "As", "B", "As", "B", "As", "B", "As", "B", "As", "B", "As", "B", "As", "B", "As", "B", "As", "B", "As", "B", "As", "B", "As", "B", "As", "B", "As", "B", "As", "B", "As", "B", "As", "B", "As", "B", "As", "B", "As", "As", "B", "As", "B", "As", "B", "B", "As", "As", "B", "B", "As", "B", "As", "B", "As", "As", "B", "As", "B", "As", "N", "Ti", "Ti", "N", "Ti", "N", "N", "Ti", "N", "N", "Ti", "Ti", "Ti", "Ti", "Ti", "Ti", "N", "N", "N", "N", "Ti", "N", "N", "N", "N", "Ti", "Ti", "Ti", "Ti", "N", "N", "N", "N", "Ti", "Ti", "Ti", "Ti", "N", "N", "N", "N", "Ti", "Ti", "Ti", "Ti"], "cartesian_positions_angstrom": [[-0.966, 5.25, -14.18], [0.712, 4.041, -14.118], [-0.977, 1.659, -14.088], [-4.346, 4.084, -14.065], [-2.677, 6.464, -14.062], [-4.382, 7.642, -13.949], [-2.677, 2.883, -14.022], [-6.035, 5.254, -13.948], [1.567, 5.282, -12.653], [-1.805, 7.653, -12.613], [-0.175, 2.843, -12.601], [-1.785, 4.099, -12.639], [-0.139, 6.425, -12.643], [-3.492, 5.252, -12.493], [-3.539, 8.829, -12.421], [-5.217, 6.447, -12.385], [-1.018, 5.314, -11.316], [-1.102, 1.557, -11.174], [-2.613, 6.448, -11.096], [-6.216, 5.277, -10.971], [-4.25, 7.552, -10.881], [-3.521, 3.549, -10.229], [-1.518, 2.39, -10.069], [-1.911, 7.151, -10.019], [0.226, 3.649, -9.947], [-3.393, 9.546, -8.613], [-5.002, 5.973, -8.606], [-3.423, 4.687, -8.44], [0.049, 4.923, -8.368], [-1.755, 5.945, -8.373], [-1.63, 1.258, -8.355], [-3.377, 8.391, -6.87], [1.692, 2.397, -6.838], [0.018, 3.618, -6.736], [-3.396, 3.551, -6.741], [-1.715, 7.167, -6.723], [-1.668, 2.428, -6.702], [-3.395, 4.78, -5.074], [-1.703, 5.972, -5.053], [0.002, -0.007, -5.111], [-5.076, 5.988, -5.111], [0.014, 4.802, -5.053], [-1.677, 1.202, -5.052], [-1.692, 7.18, -3.384], [-3.384, 3.59, -3.384], [-5.077, 7.18, -3.384], [-3.384, 8.376, -3.384], [-1.692, 2.393, -3.384], [0.0, 3.59, -3.384], [-3.384, 4.786, -1.692], [-1.692, 5.983, -1.692], [-6.769, 4.786, -1.692], [-5.077, 5.983, -1.692], [0.0, 4.786, -1.692], [-1.692, 1.197, -1.692], [-1.692, 7.18, 0.0], [-3.384, 3.59, 0.0], [1.692, 2.393, 0.0], [-3.384, 8.376, 0.0], [-1.692, 2.393, 0.0], [0.0, 3.59, 0.0], [-3.384, 4.786, 1.692], [-1.692, 5.983, 1.692], [0.0, 0.0, 1.692], [-5.077, 5.983, 1.692], [0.0, 4.786, 1.692], [1.692, 5.983, 1.692], [-1.692, 7.18, 3.384], [-3.384, 3.59, 3.384], [-5.077, 7.18, 3.384], [-3.384, 8.376, 3.384], [-1.692, 2.393, 3.384], [0.0, 3.59, 3.384], [-3.389, 4.791, 5.078], [-1.69, 5.986, 5.085], [-0.004, -0.012, 5.083], [-5.085, 5.981, 5.087], [0.003, 4.787, 5.08], [-1.691, 1.194, 5.045], [-1.689, 2.403, 6.695], [-3.383, 3.603, 6.771], [-3.397, 8.349, 6.782], [-1.684, 7.179, 6.787], [0.002, 3.598, 6.788], [1.67, 2.373, 6.798], [-1.688, 1.214, 8.344], [-3.395, 4.818, 8.471], [3.354, 4.74, 8.483], [-1.677, 5.99, 8.494], [-5.115, 5.945, 8.496], [0.024, 4.805, 8.501], [-1.671, 2.541, 9.886], [-3.377, 3.669, 10.163], [-1.643, 7.211, 10.187], [-3.443, 8.257, 10.19], [-5.151, 7.051, 10.235], [0.037, 3.623, 10.256], [-1.629, 1.321, 11.375], [3.111, 4.693, 11.859], [-1.579, 6.061, 11.947], [-3.285, 4.754, 12.022], [-5.206, 5.906, 12.071], [2.405, 4.131, 13.135], [-1.294, 2.967, 13.216], [0.606, 5.154, 13.208], [-2.96, 3.966, 13.226], [-2.858, 7.685, 13.398], [-2.012, 1.667, 14.611], [-0.306, 4.045, 14.644], [1.442, 2.851, 14.602], [-3.642, 6.49, 14.718], [-5.379, 4.046, 14.731], [-2.032, 5.25, 14.736], [-3.68, 2.922, 14.767], [-0.28, 0.443, 14.766], [-4.533, 5.289, 16.134], [-1.132, 2.856, 16.119], [0.53, 5.258, 16.133], [2.239, 4.066, 16.188], [0.57, 1.696, 16.197], [-2.839, 4.066, 16.219], [-1.14, 6.45, 16.249], [-2.815, 7.649, 16.285], [-5.361, 4.085, 17.742], [-1.985, 1.673, 17.692], [-3.687, 6.451, 17.746], [-0.298, 4.061, 17.694], [1.406, 2.879, 17.699], [-1.995, 5.266, 17.726], [-0.291, 0.48, 17.714], [-3.686, 2.869, 17.739], [-1.142, 6.463, 19.256], [2.247, 4.066, 19.235], [-2.831, 4.07, 19.259], [0.553, 1.674, 19.233], [-4.525, 5.264, 19.255], [-1.142, 2.873, 19.237], [-2.835, 7.659, 19.259], [0.552, 5.264, 19.242], [-0.283, 4.085, 20.739], [-3.676, 6.46, 20.817], [-1.996, 1.662, 20.736], [-5.372, 4.061, 20.81], [-3.681, 2.878, 20.79], [-0.295, 0.472, 20.77], [-1.987, 5.275, 20.786], [1.396, 2.862, 20.755]]}, "structure_relaxed_in_r2scan": {"lattice_angstrom": [[3.384, 4.786, 0.0], [-6.769, 4.786, 0.0], [-0.172, -2.396, 36.392]], "species": ["Ti", "N", "N", "N", "N", "Ti", "Ti", "Ti", "Ti", "Ti", "Ti", "N", "N", "Ti", "N", "N", "Ti", "N", "N", "Ti", "Ti", "As", "B", "B", "As", "B", "As", "B", "B", "As", "As", "As", "B", "As", "As", "B", "B", "B", "As", "B", "As", "B", "As", "B", "As", "B", "As", "B", "As", "B", "As", "B", "As", "B", "As", "B", "As", "B", "As", "B", "As", "B", "As", "B", "As", "B", "As", "B", "As", "B", "As", "B", "As", "B", "As", "B", "As", "B", "As", "B", "As", "As", "B", "As", "B", "As", "B", "B", "As", "As", "B", "B", "As", "B", "As", "B", "As", "As", "B", "As", "B", "As", "N", "Ti", "Ti", "N", "Ti", "N", "N", "Ti", "N", "N", "Ti", "Ti", "Ti", "Ti", "Ti", "Ti", "N", "N", "N", "N", "Ti", "N", "N", "N", "N", "Ti", "Ti", "Ti", "Ti", "N", "N", "N", "N", "Ti", "Ti", "Ti", "Ti", "N", "N", "N", "N", "Ti", "Ti", "Ti", "Ti"], "cartesian_positions_angstrom": [[-0.972, 5.243, -14.19], [0.695, 4.039, -14.123], [-0.987, 1.651, -14.088], [-4.349, 4.081, -14.079], [-2.678, 6.465, -14.072], [-4.377, 7.643, -13.964], [-2.68, 2.866, -14.054], [-6.045, 5.246, -13.954], [1.553, 5.265, -12.668], [-1.808, 7.634, -12.65], [-0.187, 2.832, -12.613], [-1.789, 4.091, -12.67], [-0.149, 6.414, -12.663], [-3.476, 5.25, -12.527], [-3.544, 8.821, -12.446], [-5.22, 6.439, -12.423], [-1.022, 5.296, -11.329], [-1.108, 1.543, -11.194], [-2.588, 6.488, -11.098], [-6.219, 5.258, -10.997], [-4.285, 7.532, -10.923], [-3.51, 3.555, -10.213], [-1.52, 2.388, -10.093], [-1.887, 7.132, -9.995], [0.234, 3.645, -9.964], [-3.388, 9.536, -8.601], [-5.008, 5.972, -8.592], [-3.422, 4.689, -8.434], [0.04, 4.898, -8.364], [-1.753, 5.942, -8.348], [-1.643, 1.247, -8.374], [-3.384, 8.385, -6.845], [1.689, 2.398, -6.825], [0.014, 3.613, -6.735], [-3.396, 3.551, -6.741], [-1.719, 7.171, -6.708], [-1.672, 2.416, -6.708], [-3.396, 4.78, -5.074], [-1.704, 5.975, -5.047], [0.0, -0.007, -5.104], [-5.079, 5.987, -5.107], [0.01, 4.8, -5.053], [-1.678, 1.2, -5.054], [-1.692, 7.18, -3.384], [-3.384, 3.59, -3.384], [-5.077, 7.18, -3.384], [-3.384, 8.376, -3.384], [-1.692, 2.393, -3.384], [0.0, 3.59, -3.384], [-3.384, 4.786, -1.692], [-1.692, 5.983, -1.692], [-6.769, 4.786, -1.692], [-5.077, 5.983, -1.692], [0.0, 4.786, -1.692], [-1.692, 1.197, -1.692], [-1.692, 7.18, 0.0], [-3.384, 3.59, 0.0], [1.692, 2.393, 0.0], [-3.384, 8.376, 0.0], [-1.692, 2.393, 0.0], [0.0, 3.59, 0.0], [-3.384, 4.786, 1.692], [-1.692, 5.983, 1.692], [0.0, 0.0, 1.692], [-5.077, 5.983, 1.692], [0.0, 4.786, 1.692], [1.692, 5.983, 1.692], [-1.692, 7.18, 3.384], [-3.384, 3.59, 3.384], [-5.077, 7.18, 3.384], [-3.384, 8.376, 3.384], [-1.692, 2.393, 3.384], [0.0, 3.59, 3.384], [-3.383, 4.795, 5.074], [-1.685, 5.99, 5.078], [-0.001, -0.007, 5.076], [-5.079, 5.982, 5.082], [0.008, 4.793, 5.073], [-1.686, 1.199, 5.042], [-1.679, 2.411, 6.686], [-3.373, 3.608, 6.764], [-3.387, 8.359, 6.771], [-1.677, 7.187, 6.771], [0.011, 3.602, 6.77], [1.68, 2.384, 6.782], [-1.678, 1.221, 8.33], [-3.377, 4.833, 8.455], [3.367, 4.757, 8.463], [-1.654, 6.0, 8.47], [-5.098, 5.958, 8.48], [0.042, 4.809, 8.474], [-1.656, 2.553, 9.867], [-3.36, 3.685, 10.148], [-1.631, 7.214, 10.152], [-3.419, 8.274, 10.166], [-5.126, 7.068, 10.222], [0.062, 3.633, 10.23], [-1.597, 1.35, 11.391], [3.13, 4.707, 11.841], [-1.564, 6.12, 11.943], [-3.26, 4.781, 12.041], [-5.184, 5.917, 12.05], [2.427, 4.144, 13.136], [-1.307, 2.939, 13.269], [0.601, 5.136, 13.209], [-2.945, 3.972, 13.24], [-2.902, 7.657, 13.427], [-2.025, 1.645, 14.632], [-0.303, 4.037, 14.652], [1.434, 2.828, 14.678], [-3.653, 6.46, 14.782], [-5.405, 4.019, 14.77], [-2.045, 5.242, 14.748], [-3.71, 2.899, 14.767], [-0.289, 0.415, 14.792], [-4.542, 5.256, 16.174], [-1.149, 2.851, 16.138], [0.533, 5.248, 16.156], [2.225, 4.053, 16.211], [0.55, 1.672, 16.228], [-2.854, 4.049, 16.231], [-1.159, 6.434, 16.261], [-2.836, 7.631, 16.321], [-5.376, 4.063, 17.768], [-2.001, 1.66, 17.723], [-3.704, 6.436, 17.765], [-0.308, 4.046, 17.719], [1.385, 2.859, 17.722], [-2.001, 5.249, 17.747], [-0.311, 0.467, 17.753], [-3.697, 2.841, 17.766], [-1.152, 6.446, 19.272], [2.232, 4.049, 19.258], [-2.844, 4.05, 19.27], [0.538, 1.657, 19.255], [-4.532, 5.245, 19.252], [-1.157, 2.856, 19.254], [-2.846, 7.638, 19.278], [0.54, 5.244, 19.28], [-0.299, 4.063, 20.757], [-3.691, 6.442, 20.831], [-2.009, 1.65, 20.757], [-5.384, 4.044, 20.828], [-3.709, 2.872, 20.81], [-0.291, 0.451, 20.794], [-2.006, 5.264, 20.782], [1.389, 2.838, 20.765]]}}], "notes_on_the_results": {"notes": ["the search could add or remove atoms at the chemical potentials given, as if from a reservoir, and the interface energy includes what that gained; had the two crystals been their only source, with pure elements left over, the same cells would give 3.19 J/m², or less if those elements reacted in turn"]}, "run_times": ["structure search with the learned potential PET-MAD (147 atoms): 1,012 s on 16 vCPUs (Intel Xeon).", "r²SCAN relaxation in our DFT code (147 atoms): 179 s on 16 vCPUs (Intel Xeon).", "r²SCAN single point in our DFT code (147 atoms): 691 s on 16 vCPUs (Intel Xeon)."]}